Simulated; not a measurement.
{"formula": "Ba5Ca3", "space_group": "P4/mmm", "property": "Bader charges", "method": {"name": "r²SCAN, with Bader's analysis of the density", "program": "our DFT code", "known_error": "In our tests on over 100 crystals, our DFT code's and VASP's mean charges of an element differed by 0.01 e in the median, and by about 0.3 e at most, in perchlorates, where our DFT code's match a calculation with all the electrons."}, "notes": ["Sites are numbered by element in the order of the structure's list, and are given only where an element's atoms differ by 0.05 e or more.", "A Bader charge is not an oxidation state: in a salt it's usually smaller, and in an alloy it also counts how the atoms share the space.", "Our own script averages the atoms' charges, and gives any maximum of the density on a bond between two like atoms of a non-metal or metalloid to those atoms."], "caution": "Some of these results are doubtful; see the notes after them.", "structure": {"cell": {"a": 4.813, "c": 20.034}, "sites": [["Ba", "1a", 0, 0, 0], ["Ba", "2g", 0, 0, 0.2367], ["Ba", "2h", 0.5, 0.5, 0.3815], ["Ca", "1b", 0, 0, 0.5], ["Ca", "2h", 0.5, 0.5, 0.1186]], "relaxed_in": "r²SCAN", "starting_structure": "a calculated one from the Alexandria database"}, "values": {"mean_charges_e": null}, "ground_state": {"method": "r²SCAN", "program": "our DFT code", "energy_above_hull_meV_per_atom": 13, "magnetic_order": "ferromagnetic", "kind_of_order_is_decided_in_this_method": false}, "notes_on_the_results": {"notes": ["A run for this analysis departs from the ground state's: a moment differs by 1.18 μB. So one of the two isn't converged, or they are in different states. For that reason its figures, which follow, don't count as the crystal's values.", "Bader charges, in e, as each element's mean: Ba +0.47 and Ca −0.78.", "Where an element's atoms differ, their charges by site are: Ba1 +0.61, Ba2 +0.44, Ba3 +0.42, Ca1 −0.93 and Ca2 −0.70.", "The atoms' regions have mean volumes, in Å³, of: Ba 52.1 and Ca 67.8.", "The remaining notes are on the crystal's structure and ground state.", "The magnetic order is undecided, since no order with opposed spins was tried. DFT often gives a metal weak moments that the real one lacks, so this one's may not be real."]}, "run_times": {"this_property": ["Our DFT code, r²SCAN single point with Bader charges (8 atoms, 200 k-points, spin-polarised): 16 min on 4 vCPUs (AMD EPYC)."]}}